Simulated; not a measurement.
{"formula": "YHfCo2", "space_group": "P4/mmm", "property": "magnetic ground state among collinear orders", "method": {"name": "r²SCAN", "program": "dft", "known_error": "On metals of V to Ni other than oxides and halides in our tests, it told rightly whether a magnet has a net moment or is an antiferromagnet in 82 of 96, made strong magnets' net moments 14% too large on average, and gave moments to 13 of 22 that have no magnetic order. Its competing phases and elements may have used any of our builds. Put on one zero, their energies agreed within 0.13 meV per atom in nine of ten, but about one magnetic run in fifty ended in another state."}, "notes": ["The moments are spins alone, and a site's is that within a sphere whose radius is about 0.4 of its atom's shortest bond.", "The values with spin–orbit coupling rest on a further run, with no atom moved and the spins started along c. All the others leave it out.", "The polarisation is averaged over about 0.1 eV.", "Moments that are too large can reverse the polarisation's sign, as they do in iron.", "r²SCAN puts the magnetic metals Cr, Fe and Co too low in energy beside many of their compounds, so one that has been made can seem unstable, most of all where that element is among its competing phases.", "In our tests r²SCAN made most magnetic metals' net moments too large, a few by over half. A weak moment can be several times too large, and even a large one may not be real."], "caution": "Some of these results are doubtful; see the notes after them.", "structure": {"cell": {"a": 3.246, "c": 6.622}, "sites": [["Y", "1a", 0, 0, 0], ["Hf", "1b", 0, 0, 0.5], ["Co", "2h", 0.5, 0.5, 0.2799]], "relaxed_in": "r²SCAN", "starting_structure": "a calculated one from the Alexandria database"}, "values": {"magnetic_order": "ferromagnetic", "kind_of_order_is_decided_in_this_method": false, "net_moment_μB_per_formula_unit": 1.32, "magnetisation_T": 0.22, "site_moments_μB": {"Y": -0.22, "Hf": -0.27, "Co": 1.3}, "spin_polarisation_at_fermi_level_percent": 47, "with_spin_orbit": {"sizes_of_spin_moments_μB": {"Y": 0.22, "Hf": 0.27, "Co": 1.29}, "net_spin_moment_μB_per_formula_unit": 1.32}, "without_it_on_the_same_k_points": {"sizes_of_spin_moments_μB": {"Y": 0.22, "Hf": 0.27, "Co": 1.3}, "net_spin_moment_μB_per_formula_unit": 1.31}, "list_of_orders": [{"order": "parallel spins", "energy_meV_per_magnetic_atom": 0}, {"order": "spins opposed in all of the Co–Co pairs at 2.91 Å, none at 3.25 Å and none at 3.71 Å", "energy_meV_per_magnetic_atom": 10.4}, {"order": "spins opposed in all of the Co–Co pairs at 2.91 Å, none at 3.25 Å and all at 3.71 Å", "energy_meV_per_magnetic_atom": 66}, {"order": "spins opposed in none of the Co–Co pairs at 2.91 Å, half at 3.25 Å and none at 3.71 Å", "energy_meV_per_magnetic_atom": 66}]}, "ground_state": {"method": "r²SCAN", "program": "dft", "energy_above_hull_meV_per_atom": 11}, "notes_on_the_results": {"notes": ["By their coarse meshes of k-points, the list's energies can be several meV off.", "The magnetic order is undecided, since the lowest states are too close to rank with confidence. One of them has opposed spins and no net moment, and the values are for another. The opposed moments on Hf are too small to count in the order's name, and over 0.5 μB they would make it ferrimagnetic.", "This is the lowest state found from 13 collinear starts. The list's distances and energies, per Co, are from rougher runs with fewer k-points, on the structure relaxed from parallel spins. With the two compared states relaxed and with the full k-points, the best other state lies 1.6 meV per Co higher. The list leaves out further states, from +79 up."]}}